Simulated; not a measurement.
{"formula": "Na2Mn(SeO4)2·2H2O", "space_group": "P2_1/c", "property": "magnetic ordering temperature, exchange couplings and magnons", "method": {"name": "r²SCAN+U (U = 1.7 eV on Mn) fit to collinear orders' energies, with a classical Monte Carlo", "program": "The DFT code and UppASD 6.0.2", "known_error": "On oxides and fluorides with a U it was mostly too low, and came within a quarter of the measured ordering temperature for 7 of 9 in our first test but only 1 of 11 in a second, where it gave 0.1 to 2 times the measured one, and it was far too high for a ferromagnetic iodide."}, "notes": ["These values belong to the calculated collinear order, which may well not be the real one, and another order would have others.", "The couplings are from the energies of collinear orders, with the relaxed crystal held. 13 runs were made, in cells of up to 76 atoms. The k-meshes have 12 to 20 points.", "The model leaves out anisotropy, which can hold a collinear order against a small gain.", "The Curie–Weiss temperature is much rougher than an ordering temperature, and can have the wrong sign where couplings compete.", "A coupling's neighbours are the number of such pairs that an atom of its first site has, on average.", "With the same couplings, quantum spins S would have mean-field and Curie–Weiss temperatures (S + 1)/S times as large as these classical ones.", "With a U the couplings and magnons may still be too strong. Classical spins order too low, which can hide that in the temperature.", "The remaining notes are on the crystal's structure and ground state.", "In our tests on oxides of divalent Mn or Ni, the gap in r²SCAN with a U was mostly too narrow, by up to 1.8 eV.", "r²SCAN+U can choose the wrong magnetic order, or give one to a crystal that really has none."], "caution": "Some of these results are doubtful; see the notes after them.", "values": {"neel_temperature_K": null, "mean_field_temperature_K": 13, "curie_weiss_temperature_K": -13, "model_keeps_the_order": false, "magnon_bandwidth_meV": null, "mean_spins_with_what_they_induce_μB": {"Mn": 5.0}, "chief_couplings": [{"pair": "Mn–Mn", "distance_Å": 5.72, "neighbours": 2, "spins": "opposed", "J_meV": -1.64}, {"pair": "Mn–Mn", "distance_Å": 5.86, "neighbours": 2, "spins": "parallel", "J_meV": 0.02}, {"pair": "Mn–Mn", "distance_Å": 6.97, "neighbours": 2, "spins": "opposed", "J_meV": -0.02}, {"pair": "Mn–Mn", "distance_Å": 7.21, "neighbours": 4, "spins": "half opposed", "J_meV": 0.0}, {"pair": "Mn–Mn", "distance_Å": 8.78, "neighbours": 4, "spins": "half opposed", "J_meV": -0.01}]}, "structure": {"cell": {"a": 5.861, "b": 13.244, "c": 5.719, "beta": 106}, "sites": [["Na", "4e", 0.4267, 0.1234, 0.7658], ["Mn", "2a", 0, 0, 0], ["H", "4e", 0.0978, 0.2048, 0.0004], ["H", "4e", 0.3058, 0.154, 0.1915], ["Se", "4e", 0.2283, 0.6186, 0.067], ["O", "4e", 0.0316, 0.1729, 0.4969], ["O", "4e", 0.1883, 0.1411, 0.0346], ["O", "4e", 0.2413, 0.5392, 0.8462], ["O", "4e", 0.2773, 0.5539, 0.3248], ["O", "4e", 0.4458, 0.6995, 0.0855]], "relaxed_in": "r²SCAN+U (U = 1.7 eV on Mn)", "starting_structure": "a measured one from the Crystallography Open Database"}, "ground_state": {"method": "r²SCAN+U", "program": "dft", "energy_above_hull_meV_per_atom": 1, "magnetic_order": "antiferromagnetic"}, "notes_on_the_results": {"notes": ["They are fitted to E = −Σ J e·e over pairs of unit vectors, so a positive J favours parallel spins. There are 5 couplings, out to 8.8 Å, which take in those of longer bonds. The fit misses the energies by 0.00 meV per spin, where those energies span 3.3 meV per spin.", "All of one atom's couplings add up to: Mn +3.35 meV. In such a sum each counts as positive where it favours this order. In the model, parallel spins lie 3.3 meV per spin above this order, with the structure held.", "Cooled in UppASD, the model ends in a spiral or canted state, 0.01 meV per spin below this order. That gain is 0.3% of the cooled state's energy. In that state the Mn–Mn pairs at 8.78 Å that are parallel in this order have a mean cosine of −0.54, and the Mn–Mn pairs at 8.78 Å that are opposed in this order have a mean cosine of −0.54.", "In a classical Monte Carlo (UppASD) the cooled state orders at 2.4 K, against 13 K in mean field. Since that state isn't the collinear order that was calculated, only the mean-field figure, which is nearly the same for both, is given as a value. Its couplings of over a twentieth of the strongest join the spins only into chains. The Monte Carlo's figure then rests on what little holds the order together, and on the shape of the sample that was simulated, so it isn't given as a value. Whether and where the real crystal orders would also depend on quantum fluctuations and on the anisotropy, which is left out."]}, "run_times": {"this_property": ["r²SCAN+U single point, 13 runs (spin-polarised): from 13 s (38 atoms, 20 k-points) to 40 s (76 atoms, 12 k-points) on 16 vCPUs (AMD EPYC), summing to 6.0 min.", "UppASD, classical Heisenberg Monte Carlo temperature scan with the model's ground state (4 spins and 28 couplings per cell, supercells of some thousands of spins): 33 s on 16 vCPUs (Intel Xeon).", "Together these used 1.7 vCPU-hours."]}}